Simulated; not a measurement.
{"formula": "Mn2AlSi", "space_group": "I4/mmm", "property": "electric field gradients and quadrupole couplings", "method": {"name": "r²SCAN", "program": "dft", "known_error": "In our tests on 74 crystals, none a known magnet or with a U, 83 quadrupole couplings lay typically 10% from the measured ones, but small ones can be far off, and in four salts with nearly degenerate d orbitals Fe's Mössbauer splittings were mostly 1.6 to 3 times too large."}, "notes": ["The gradients are for atoms at rest. Vzz is the tensor's principal value of largest size. A coupling is the size of eQVzz/h, for the isotope's tabulated quadrupole moment Q (Stone, IAEA, INDC(NDS)-0833, 2021).", "The gradients are those of the magnetic state, whose order, uneven filling of the orbitals or slight distortion can give a site a gradient or an asymmetry that the structure's symmetry forbids. Where it makes a site's atoms differ, the largest is given. An NQR line leaves out the hyperfine field of that order, which would split it.", "The remaining notes are on the crystal's structure and ground state.", "r²SCAN can give a metal moments that are too large, or that the real one lacks, and can choose the wrong order."], "caution": "Some of these results are doubtful; see the notes after them.", "values": {"sites": {"Mn": {"Vzz_1e21_V_per_m2": 4.96, "asymmetry": 0.0, "isotope": "55Mn", "quadrupole_coupling_size_MHz": 39.6, "highest_NQR_line_MHz": 11.9}, "Al": {"Vzz_1e21_V_per_m2": -2.04, "asymmetry": 0.0, "Vzz_axis": "along c", "isotope": "27Al", "quadrupole_coupling_size_MHz": 7.22, "highest_NQR_line_MHz": 2.17}, "Si": {"Vzz_1e21_V_per_m2": -0.37, "asymmetry": 0.0}}}, "structure": {"cell": {"a": 3.781, "c": 7.2}, "sites": [["Mn", "4d", 0, 0.5, 0.25], ["Al", "2a", 0, 0, 0], ["Si", "2b", 0, 0, 0.5]], "relaxed_in": "r²SCAN", "starting_structure": "a calculated one from the Alexandria database"}, "ground_state": {"method": "r²SCAN", "program": "dft", "energy_above_hull_meV_per_atom": 33, "magnetic_order": "antiferromagnetic"}, "notes_on_the_results": {"notes": ["By Löwdin's projections, Al's p orbital along the axis of Vzz holds 0.97 electrons, and the two across it 0.77 each on average. These counts move charge from anions to cations, so they compare only between sites with like neighbours, and to about 0.03 electron. In our tests such counts followed large changes of a gradient, but not always those of about 10%.", "At Mn and Si, a coarser mesh of k-points may change the gradient by up to a quarter, or by 0.04 × 10²¹ V/m² where it is small."]}, "run_times": {"this_property": ["r²SCAN single point with electric field gradients, 2 runs (8 atoms, spin-polarised): 11 s (1,728 k-points) and 15 s (3,600 k-points) on 16 vCPUs (AMD EPYC).", "r²SCAN single point (8 atoms, 810 k-points, spin-polarised): 16 s on 4 vCPUs (AMD EPYC).", "Together these used 8.0 vCPU-minutes."]}}